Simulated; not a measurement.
{"formula": "LaCu2SnSb", "space_group": "P4/nmm", "property": "optical response and colour of a metal", "method": {"name": "r²SCAN", "program": "dft", "known_error": "In our tests on 21 metals, its reflectance near 633 nm missed the measured one by 4 percentage points in the median, but by 19 to 28 in copper, TiN and AuAl₂, and in an earlier test by 38 in VN."}, "notes": ["The spectrum is that of independent particles, without local fields or spin–orbit coupling. The free electrons' damping isn't calculated, but taken as 0.1 eV. The transitions between bands are smeared by 0.1 eV, and their lifetimes, which would smooth peaks and dips, are left out.", "A reflectance is a flat surface's at normal incidence, and the colour is that of its mirror reflection in daylight. They and ε are means over polarisations. The film is free-standing and has that mean ε, and the sunlight is AM1.5G. The sphere is far smaller than the wavelength, and a value for a range is a mean over photon energy.", "r²SCAN puts the filled d bands of Cu too high, so any transitions from them begin too low, in a true metal by some tenths of an eV. r²SCAN misplaces the f levels of La, so the transitions from or to them are unreliable.", "The lowest plasmon is taken as the first energy at which ε₁ rises through zero with an ε₂ under 2, or under 5 if that zero is sharp. The strongest peak of energy loss can lie far higher. Over 8 eV ε₁ often grazes zero, so the plasmon can be many eV wide, and another zero could have counted. Its energy hasn't been tested against measurement.", "The remaining notes are on the crystal's structure and ground state.", "r²SCAN puts grey tin, the reference for Sn, about 0.1 eV per atom too far below white tin, the metal (against the real difference in Mehl et al., arXiv:2010.07168). So a metal's formation energy can be about 0.1 eV too high for each Sn atom, as our fit to measured intermetallics also finds, with a wide scatter. That changes its energy above the hull only where elemental Sn is a competing phase."], "values": {"unscreened_plasma_energy_of_free_electrons_eV": 2.87, "least_unscreened_plasma_energy_over_polarisations_eV": 1.22, "polarisation_of_plasmon_and_onset": "across c", "lowest_plasmon_eV": 13.49, "interband_onset_eV": null, "reflectance_percent": {"450 nm": 51, "550 nm": 53, "633 nm": 52, "650 nm": 52}, "permittivity_at_633_nm": {"ε1": 3.8, "ε2": 22}, "interband_ε2": {"0.5 eV": 38, "0.75 eV": 26, "1 eV": 25, "1.25 eV": 26, "1.5 eV": 22, "2 eV": 22, "3 eV": 16, "5 eV": 8.5}, "colour_CIELAB": {"L*": 78, "a*": -1, "b*": 1, "C*": 2}, "sunlight_absorbed_by_an_opaque_piece_percent": 44, "daylight_through_a_10_nm_film_percent": 21, "width_of_hyperbolic_range_eV": 0.18, "absorption_of_a_small_sphere_in_water_um2_per_um3": {"400 to 700 nm": 14, "700 to 1350 nm": 5.3}, "mean_interband_ε2_from_800_to_2500_nm": 26}, "structure": {"origin_choice": 2, "cell": {"a": 4.471, "c": 10.761}, "sites": [["La", "2c", 0.25, 0.25, 0.2449], ["Cu", "2a", 0.75, 0.25, 0], ["Cu", "2c", 0.25, 0.25, 0.6333], ["Sn", "2b", 0.75, 0.25, 0.5], ["Sb", "2c", 0.25, 0.25, 0.8684]], "relaxed_in": "r²SCAN", "starting_structure": "a calculated one from the Open Quantum Materials Database"}, "ground_state": {"method": "r²SCAN", "program": "dft", "energy_above_hull_meV_per_atom": 17, "magnetic_order": "none"}, "notes_on_the_results": {"notes": ["The free electrons' plasma energy is 2.87 eV (3.4 across c and 1.2 along c). The plasmon is given for light polarised across c, where the crystal conducts best. That polarisation's ε₁ first rises through zero at 1.53 eV, but with an ε₂ of 19 that is too damped to count as a plasmon. The lowest zero that is sharp, or has little loss, is the plasmon at 13.49 eV.", "For light polarised across c, the ε₂ of the transitions between bands is already over 1 at 0.3 eV, the lowest energy that is looked at, so no onset is given. A clear window, in which it stays under 1 just above the plasmon, is looked for only where the plasmon lies under 5 eV.", "The absorption of a small sphere of it in water has no strong, clear peak between 0.5 and 5 eV, but rises to 60 μm² per μm³ by 5 eV. The sphere's plasmon needs ε₁ near −3.5 and a small ε₂.", "From 0.43 eV to 0.61 eV the crystal is hyperbolic: ε₁ is negative for one polarisation and positive for another, and in both larger in size than ε₂. The loss matters least at 0.48 eV, where ε is −84 + 65i across c and 21 + 15i along c. Its lower end is set by the positive ε₁, and just beyond it ε is 19 + 19i along c. Its upper end is set by the negative ε₁, and just beyond it ε is −38 + 39i across c."]}, "run_times": {"this_property": ["r²SCAN single point with independent-particle optics (10 atoms, 294 k-points, 147-point k-mesh for the optics, 165 bands, k·p interpolation between the k-points): 85 s on 4 vCPUs (AMD EPYC)."]}}